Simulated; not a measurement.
{"formula": "LiPdIrF6", "space_group": "P-31c", "property": "refractive index and optical absorption", "method": {"name": "r²SCAN by independent particles, moved to HSE06's gap, without excitons, local fields, phonons or spin–orbit coupling", "program": "dft", "known_error": "We have no test on magnets, and in our tests on 54 other crystals with direct gaps over 1.2 eV, it missed the refractive index measured below the gap by 3% on average."}, "notes": ["Spin–orbit coupling, which is left out, may change the gap and this spectrum.", "The onsets share the error of HSE06's gap. In our one test on a magnet of a 4d or 5d metal HSE06's gap was about 2 eV wider than the measured one, and in 44 magnetic insulators of 3d metals it missed by 0.7 eV on average.", "The remaining notes are on the crystal's structure and ground state.", "With spin–orbit coupling a gap in r²SCAN is usually too narrow, so it needn't be nearer the real one than the gap without.", "r²SCAN can choose the wrong magnetic order, or give one to a crystal that really has none."], "caution": "Some of these results are doubtful; see the notes after them.", "structure": {"cell": {"a": 5.178, "c": 9.323}, "sites": [["Li", "2c", "1/3", "2/3", 0.25], ["Pd", "2b", 0, 0, 0], ["Ir", "2d", "2/3", "1/3", 0.25], ["F", "12i", -0.0002, 0.3491, 0.6346]], "relaxed_in": "r²SCAN", "starting_structure": "a calculated one from the Alexandria database"}, "values": {"refractive_index_at_long_wavelengths": 2.0, "electronic_permittivity": 3.99, "refractive_index_at_589_nm": 2.44, "refractive_index_at_589_nm_by_polarisation": {"across c": 2.4, "along c": 2.51}, "birefringence_at_long_wavelengths": 0.039, "birefringence_at_589_nm": 0.113, "abbe_number": null, "onset_of_direct_absorption_at_1_per_μm_eV": 2.54, "onset_above_band_gap_eV": 0.03, "onset_of_direct_absorption_at_10_per_μm_eV": 2.54, "direct_absorption_at_589_nm_per_μm": 0, "efficiency_of_an_ideal_solar_cell_0.5_μm_thick_by_direct_absorption_percent": 7.7}, "ground_state": {"method": "r²SCAN", "program": "dft", "energy_above_hull_meV_per_atom": 16, "magnetic_order": "antiferromagnetic"}, "notes_on_the_results": {"notes": ["Every transition is moved up by 1.34 eV, which makes the least direct gap 2.54 eV, as in HSE06. The band gap in HSE06 is 2.51 eV, and without phonons nothing is absorbed between the two.", "The transition across r²SCAN's least direct gap, at L, is weak: its Kane energy 2|p|²/m is 0.11 eV, as a mean over polarisations (0.13 across c and 0.07 along c). Several states lie at each end, and the Kane energy is summed over those at one end. No transition at that point up to 3.0 eV higher has a mean Kane energy of 1 eV. But absorption is strong just above that gap, so the transition across the least direct gap doesn't describe the edge.", "Up to 10 eV, the mean ε₂, smoothed by 0.1 eV, has 7 peaks, of which the lowest in energy and the most prominent are 13 at 2.7 eV, 0.71 at 4.1 eV, 2.1 at 6.2 eV and 3.7 at 9.8 eV.", "The mean index rises by 2.5849 from 656 to 486 nm, for an Abbe number of 0.6, which doesn't count, since the crystal absorbs at or near those wavelengths.", "The mean indices, the absorption, its onsets and the efficiency are from n and k averaged over the three principal polarisations, whose permittivities are the eigenvalues of the complex tensor. The electronic permittivity is the mean of those eigenvalues in the static limit, and so needn't be the mean index squared.", "Sunlight (AM1.5G) offers 6.1 mA/cm² above the band gap of 2.51 eV, of which a film 500 nm thick on a mirror, with no reflection at its front, absorbs 3.8. With only the radiative loss of a perfect absorber with that gap, a film's efficiency would be 7.7%. That is as uncertain as the absorption near the edge.", "At photon energies where a polarisation has a negative ε₁ and an ε₂ under 0.05, it reflects light and hardly absorbs it, so its k counts as zero in the absorption, the onsets and the efficiency. That holds for a uniform film, and for these smeared lines, which have no far tails. Lines with tails could absorb much of that light, and so could a film of very fine grains, unless all three ε₁ are negative. Counting that k would raise the efficiency from 7.7 to 9.5%.", "The shift exceeds the gap that it corrects, so the strength of the absorption near the edge is uncertain. Where that absorption is strong, the index is uncertain too, even at long wavelengths. In a magnet one shift for all transitions is crude, and those within an ion's own shell, which colour many such crystals, are missing. If p, d or f levels of Ir form a band edge, spin–orbit coupling mixes them, which can brighten a weak or forbidden transition, though not one that parity forbids.", "The remaining notes are on the crystal's structure and ground state.", "Without a U, the gap in r²SCAN of a compound with moments on an open d shell can be several times too narrow."]}, "run_times": {"this_property": ["HSE06 single point with band energies (18 atoms, 48 k-points, bands at 2 k-points, spin-polarised): 36 s on 16 vCPUs (AMD EPYC).", "r²SCAN single point with independent-particle optics (18 atoms, 196 k-points, 150 bands, k·p interpolation between the k-points, spin-polarised): 23 s on 16 vCPUs (AMD EPYC).", "r²SCAN single point with independent-particle optics (18 atoms, 196 k-points, 1 k-point for the optics, 43 empty bands, spin-polarised): 19 s on 16 vCPUs (AMD EPYC).", "Together these used 21 vCPU-minutes."]}}